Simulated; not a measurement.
{"formula": "V3CSb", "space_group": "Cmcm", "property": "plasma frequency and Fermi velocity", "method": {"name": "r²SCAN", "program": "The DFT code and BoltzTraP2 26.3.1", "known_error": "In our tests on 28 metals, its plasma frequencies missed the measured ones by 13% in the median and were mostly too high, most of all in the magnets Fe and FeSn, at 1.7 and 2.6 times the measured."}, "notes": ["BoltzTraP2 interpolated the bands from 913 irreducible k-points. The sums over the Fermi surface are at 300 K, without spin–orbit coupling. The plasma frequency is Drude's, unscreened. All electrons are taken to have one mean free path λ, which isn't calculated. Correlations that make electrons heavier are left out.", "These are the figures of the magnetic order that is given, and can change much with that order."], "caution": "The crystal's structure or ground state is in some doubt; see the notes after the results.", "structure": {"cell": {"a": 3.121, "b": 11.067, "c": 7.948}, "sites": [["V", "4c", 0, 0.0292, 0.25], ["V", "8f", 0, 0.3866, 0.0493], ["C", "4a", 0, 0, 0], ["Sb", "4c", 0, 0.7387, 0.25]], "relaxed_in": "r²SCAN", "starting_structure": "a calculated one from the Alexandria database"}, "values": {"plasma_frequency_eV": 2.31, "rms_fermi_velocity_1e5_m_per_s": 2.19, "resistivity_times_mean_free_path_1e-16_ohm_m2": 22.1, "lowest_plasma_frequency_eV": 1.19, "highest_plasma_frequency_eV": 3.48, "resistivity_times_mean_free_path_along_best_axis_1e-16_ohm_m2": 10.1, "resistivity_times_mean_free_path_along_worst_axis_1e-16_ohm_m2": 76.0}, "ground_state": {"method": "r²SCAN", "program": "dft", "energy_above_hull_meV_per_atom": 92, "magnetic_order": "antiferromagnetic"}, "notes_on_the_results": {"notes": ["The plasma frequency is 3.48 eV along a, 1.57 along c and 1.19 along b, with a root mean square of 2.31. On their own k-mesh, these sums have 0.59 states per eV and atom at the Fermi level.", "The resistivity times λ is 10.1 × 10⁻¹⁶ Ω m² along a, 42.3 along c and 76.0 along b, with a harmonic mean of 22.1.", "The remaining notes are on the crystal's structure and ground state.", "Only some starts reach its moments, and DFT often gives such a metal moments that the real one lacks, so this one's may not be real."]}, "run_times": {"this_property": ["r²SCAN single point with band energies, 8 runs (20 atoms, 400 k-points, spin-polarised): from 36 s (bands at 60 k-points) to 87 s (bands at 320 k-points) on 16 vCPUs (AMD EPYC), summing to 8.6 min.", "BoltzTraP2, band interpolation and Boltzmann transport, 4 runs (20 atoms): from 5 s (26 bands, 60 irreducible k-points) to 10 s (28 bands, 913 irreducible k-points) on 4 vCPUs (Intel Xeon), summing to 26 s.", "Together these used 2.3 vCPU-hours."]}}